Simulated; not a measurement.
{"formula": "MgHg2Te3", "space_group": "Cmc2_1", "property": "surface energy and band edges", "of": {"face": "(0 1 0)", "termination": "MgHg2Te3, with MgHg2Te3 at 1.32 Å beneath it as cut"}, "method": {"name": "r²SCAN+rVV10 on a slab, with HSE06 for the band edges that are marked so", "program": "dft", "known_error": "In our tests on ten faces, ionisation energies were on average 0.4 eV off in HSE06 and 0.8 in r²SCAN, and up to 1.1 and 1.7 too low (MgO), and seven faces' affinities 0.3 and 0.4 eV off on average, and up to 0.9 and 1.2; the surface energy is untested."}, "notes": ["The cut breaks 3.9 Hg–Te (2.83 Å) and 1.9 Mg–Te (2.78 Å) bonds per nm², for the two new faces together.", "The slab is bare and stoichiometric. A learned potential (PET-OMat) chose its cut and starting positions, from which r²SCAN+rVV10 relaxed it, with its middle held. A reconstruction may have been missed.", "The remaining notes are on the crystal's structure and ground state.", "Without spin–orbit coupling, a narrow gap in r²SCAN+rVV10 of a compound of Sb, Te, Hg or Tl can be too wide as well as too narrow.", "With spin–orbit coupling a gap in r²SCAN+rVV10 is usually too narrow, so it needn't be nearer the real one than the gap without."], "structure": {"cell": {"a": 13.738, "b": 7.936, "c": 7.547}, "sites": [["Mg", "4a", 0, 0.1654, 0], ["Hg", "8b", 0.167, 0.3314, 0.4991], ["Te", "4a", 0, 0.1616, 0.3684], ["Te", "8b", 0.1642, 0.3326, 0.8743]], "relaxed_in": "r²SCAN+rVV10", "starting_structure": "a calculated one from the Open Quantum Materials Database", "slab": {"atoms": 60, "thickness_A": 19.8, "surface_cell": {"a": 7.55, "b": 13.74, "gamma": 90.0}}}, "values": {"surface_energy_J_per_m2": 0.28, "ionisation_energy_eV": 5.42, "electron_affinity_eV": 4.67, "ionisation_energy_hse06_eV": 5.63, "electron_affinity_hse06_eV": 4.51, "gap_at_face_eV": 0.75, "tensile_surface_stress_averaged_over_directions_N_per_m": 0.2, "outer_atoms_move_out_from_slab_middle_A": {"Hg": -0.7, "Te": 0.24, "Mg": -0.72}}, "ground_state": {"method": "r²SCAN+rVV10", "program": "dft", "energy_above_hull_meV_per_atom": 18, "magnetic_order": "none"}, "notes_on_the_results": {"notes": ["The values leave out spin–orbit coupling, which takes the crystal's gap from 0.75 to 0.50 eV, and can move both band edges."]}, "run_times": {"this_property": ["The learned potential PET-OMat, first guess at the structure, which DFT may not use (12 atoms): 10 s on 4 vCPUs (AMD EPYC).", "The learned potential PET-OMat, screening and relaxations of candidate slabs, 3 runs (at most 128 atoms): from 49 s (1 face) to 4.8 min (12 faces) on 16 vCPUs (AMD EPYC), summing to 6.5 min.", "r²SCAN+rVV10 relaxation in a fixed cell, 8 runs (cell with vacuum): from 26 s (24 atoms, 9 k-points, 6 steps) to 74 s (60 atoms, 6 k-points, 5 steps) on 16 vCPUs (AMD EPYC), summing to 5.7 min.", "r²SCAN+rVV10 single point, 12 runs (cell with vacuum): from 17 s (24 atoms, 9 k-points) to 65 s (60 atoms, 12 k-points) on 16 vCPUs (AMD EPYC), summing to 6.7 min.", "r²SCAN+rVV10 single point, 4 runs: from 33 s (12 atoms, 108 k-points) to 39 s (12 atoms, 80 k-points) on 4 vCPUs (AMD EPYC), summing to 2.4 min.", "r²SCAN+rVV10 single point with band energies, 4 runs (cell with vacuum): from 62 s (36 atoms, 16 k-points, bands at 16 k-points) to 2.5 min (60 atoms, 12 k-points, bands at 14 k-points) on 16 vCPUs, summing to 6.1 min.", "r²SCAN+rVV10 single point with band energies, 2 runs (12 atoms, bands at 1 k-point): 17 s (36 k-points) and 23 s (60 k-points) on 4 vCPUs (AMD EPYC).", "HSE06 single point, 5 runs: from 23 s (12 atoms, 36 k-points) to 4.4 min (36 atoms, 6 k-points, cell with vacuum) on 16 vCPUs (AMD EPYC), summing to 9.8 min.", "Together these used 9.5 vCPU-hours.", "These runs were for 4 cuts of its faces together."]}}